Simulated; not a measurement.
{"formula": "AlSb", "crystal": "AlSb", "space_group": "F-43m", "property": "how much a point defect lowers the lattice thermal conductivity", "of": {"defect": "C on Sb's site", "site": "4c (0.25, 0.25, 0.25)", "charge": -1, "unpaired_electrons": 0, "guest's_distance_from_that_site_in_r²SCAN_Å": 0.0, "masses_amu": {"C": 12.0, "Sb": 121.8}, "1e20_per_cm3_as_percent_of_the_atoms": 0.3}, "series": ["Defects on Sb's site in AlSb, at a charge of −1, as scatterers of heat", "C on Sb's site in AlSb, at each charge, as a scatterer of heat", "C on Sb's site in different crystals, at a charge of −1, as a scatterer of heat"], "method": {"programs": "VASP 6.6.1 for the forces, phono3py 4.13 for three-phonon scattering and the Boltzmann equation, FourPhonon 1.3 for four-phonon scattering, and our own scripts for the sum over the three lowest branches, isotope scattering (by Tamura's formula), relaxations, force constants and T-matrix", "steps": ["The defect's spin and starting structure were taken from a separate search of ours in VASP, among several structures. By that search's energies in r²SCAN+rVV10, set against HSE06's band edges, this is its stable charge for Fermi levels from 0.05 to 1.76 eV above the valence-band top, in a gap of 1.76 eV.", "It was relaxed in r²SCAN in supercells of 64 and 216 sites, and from r²SCAN's structure in HSE06 and in PBEsol in 64, each at that method's own lattice constants, in a uniform background charge. Since one k-point can distort a defect in the small supercell, r²SCAN relaxed it there with 4 symmetric ones, and the force that one alone then leaves was taken out of the other two methods' relaxations. Its distances and stretching constants are given for the large supercell in r²SCAN, and for the small one in the other two.", "In each of those, force constants were calculated for the guest and its first neighbours, and for any far-moved or spin-bearing atoms and their neighbours, by moves of ±0.02 Å, with symmetry used for equivalent atoms. HSE06 and PBEsol take the change from the small supercell to the large one from r²SCAN. Further out, to about 12 Å, the change in the force constants comes from the defect's strain and the pure crystal's third-order constants.", "Each phonon's rate of scattering is the T-matrix's, which holds to all orders for one defect in an endless crystal (after Mingo and others, 2010). It's averaged over the defect's orientations, multiplied by the concentration, and added to the phonon's other rates. A rate that is given for a frequency is a weighted mean over the phonons within about 12% of it, each scaled to it as the fourth power (or within about 20% and as the square, for the pure crystal's). So near a sharp resonance it can be far from the rate at that very frequency. Mass and bonds interfere, so their separate parts don't add up to the whole. A resonance here is a frequency at which one scattering channel's phase shift rises through an odd multiple of π/2, where that channel scatters as strongly as it can. It may be sharp or very broad, and is counted only if the shift goes on by at least 0.1π before it falls back. The shifts are found with the crystal's spectrum smoothed over about 0.2% of its highest frequency, so a resonance that needs a sharper feature of that spectrum, such as a flat band's edge, isn't counted. In 200 tests on coarser grids of frequencies and wavevectors, 96% gave the same result within 3%. In the others the lowest resonance moved by up to 60%, or was found on only one grid.", "The pure crystal was relaxed in each method, at 0 K and with no thermal expansion. HSE06's was relaxed in r²SCAN with the hybrid's change in the forces and stress added, as found in a supercell of 64 atoms.", "Its harmonic force constants come from moving each atom by ±0.02 Å, in r²SCAN in a supercell of 216 atoms. HSE06's and PBEsol's are those, plus the method's own difference from r²SCAN in 64 atoms. Each supercell has one k-point, away from Γ, and a cutoff of 420 eV. The dipoles' long-range part has VASP's Born charges in PBEsol, and the electronic permittivity in r²SCAN from our DFT code. It's multiplied by 1.05 in HSE06 and 0.91 in PBEsol, as fitted to their distant force constants.", "Its third- and fourth-order constants were fitted to the forces in small, randomly shaken supercells, in r²SCAN and in PBEsol. HSE06 has no fit of its own. It takes r²SCAN's, with the third order multiplied by 1.04, the ratio of the two methods' cubic forces in one shaken supercell.", "The conductivity is the lattice's alone, with three-phonon, four-phonon and natural isotope scattering, and is a mean over directions unless one is named. Relaxation times were summed over a mesh of 29,791 wavevectors, except in the three lowest branches, which our own script summed over 6,000 distinct ones that crowd towards Γ. There the three- and four-phonon rates are interpolated, with the three-phonon ones near Γ calculated on meshes two and four times as fine. For longer waves than were calculated, both are taken to fall as the square of the frequency. What the full solution of the Boltzmann equation adds to the relaxation times' result was taken from a mesh of 9,261 wavevectors, and the tunnelling between branches was added."], "known_error": "This method missed our pass mark against measurements at 300 K. For 11 impurities that give few free carriers, r²SCAN's added thermal resistivity is typically off by a factor of 1.6, either way, where the mark was 1.5. The worst three are off by 2.5 to 3, and the conductivity itself typically by 22%. Of 21 pairs of their samples that differ clearly, 15 are in the right order. A twelfth impurity gave no result. It's much worse for dopants that give free carriers. For five in Si, 3C-SiC and GaN, the measured added resistivity is typically four times r²SCAN's, and can be far more, probably because the carriers' own scattering is left out. So these values aren't those of a crystal with that many free carriers. The change in the force constants is cut off beyond the nearest atoms, in every method alike. Against r²SCAN's own forces for a frozen sound wave, on ten dopants, that put the bonds' part of the scattering off by about 10% in the middle of the acoustic band, and by a typical factor of 1.5 (2.7 at worst) at the lowest frequencies tested, either way. Against published calculations of 12 defects, r²SCAN's added resistivity is within 40% for nine. For three shallow dopants it's about two to four times smaller than theirs, which we haven't explained."}, "results": {"r²SCAN": {"mean_conductivity_at_300_K_without_free_carriers_W_per_m_K": {"pure": 62.6, "1e17 per cm³": 62.3, "1e18 per cm³": 59.9, "1e19 per cm³": 47.2, "1e20 per cm³": 24.4, "1e21 per cm³": 9.08}, "defects_per_cm3_that_lower_it_by": {"a tenth": 2.7e+18, "half": 4.9e+19}, "with_1e20_defects_per_cm3": {"fall_at_300_K_percent": 61, "added_thermal_resistivity_at_300_K_m_K_per_kW": 25, "conductivity_at_300_K_with_part_of_the_scattering_W_per_m_K": {"the change of mass alone": 31.8, "the change of the bonds alone": 30.2}, "other_conductivities_W_per_m_K": {"at 200 K": {"pure": 104, "with_defects": 33.5}, "at 400 K": {"pure": 42.9, "with_defects": 19.6}, "at 600 K": {"pure": 25.1, "with_defects": 14.1}, "with boundaries that limit free paths to 20 nm, at 300 K": {"pure": 6.33, "with_defects": 3.79}, "with boundaries that limit free paths to 100 nm, at 300 K": {"pure": 17.9, "with_defects": 7.49}, "with boundaries that limit free paths to 1000 nm, at 300 K": {"pure": 42.6, "with_defects": 14.7}}, "below_which_half_of_the_heat_is_carried_by_relaxation_times_at_300_K": {"frequency_THz": {"pure": 1.9}, "free_path_nm": {"pure": 350}}, "mean_scattering_rates_of_phonons_at_300_K_per_ns": {"0.5 THz": {"by_the_defects": 0.075, "by_their_mass_alone": 0.051, "by_their_bonds_alone": 0.023, "in_the_pure_crystal": 1.5}, "1 THz": {"by_the_defects": 1.5, "by_their_mass_alone": 0.81, "by_their_bonds_alone": 0.64, "in_the_pure_crystal": 2.8}, "1.5 THz": {"by_the_defects": 13, "by_their_mass_alone": 4.7, "by_their_bonds_alone": 7.8, "in_the_pure_crystal": 8.6}, "2 THz": {"by_the_defects": 52, "by_their_mass_alone": 18, "by_their_bonds_alone": 41, "in_the_pure_crystal": 19}, "3 THz": {"by_the_defects": 150, "by_their_mass_alone": 78, "by_their_bonds_alone": 130, "in_the_pure_crystal": 14}}}, "lowest_resonance": {"frequency_THz": 3.1}, "the_guest's_neighbours": [{"to": "4 Al", "distance_Å": 2.04, "stretching_constant_eV_per_Å2": 6.0}], "Sb's_neighbours_in_the_pure_crystal": [{"to": "4 Al", "distance_Å": 2.68, "stretching_constant_eV_per_Å2": 5.0}], "principal_stiffnesses_against_moving_that_atom_alone_eV_per_Å2": {"C": [12.9, 12.9, 12.9], "Sb in the pure crystal": [9.1, 9.1, 9.1]}}, "PBEsol": {"mean_conductivity_at_300_K_without_free_carriers_W_per_m_K": {"pure": 40.7, "1e17 per cm³": 40.6, "1e18 per cm³": 40.0, "1e19 per cm³": 35.2, "1e20 per cm³": 20.7, "1e21 per cm³": 8.02}, "defects_per_cm3_that_lower_it_by": {"a tenth": 6.9e+18, "half": 1.1e+20}, "with_1e20_defects_per_cm3": {"fall_at_300_K_percent": 49, "added_thermal_resistivity_at_300_K_m_K_per_kW": 24, "conductivity_at_300_K_with_part_of_the_scattering_W_per_m_K": {"the change of mass alone": 26.3, "the change of the bonds alone": 25.2}, "other_conductivities_W_per_m_K": {"at 200 K": {"pure": 68.7, "with_defects": 28.9}, "at 400 K": {"pure": 28.0, "with_defects": 16.3}, "at 600 K": {"pure": 16.6, "with_defects": 11.3}, "with boundaries that limit free paths to 20 nm, at 300 K": {"pure": 5.02, "with_defects": 3.18}, "with boundaries that limit free paths to 100 nm, at 300 K": {"pure": 12.2, "with_defects": 6.06}, "with boundaries that limit free paths to 1000 nm, at 300 K": {"pure": 25.9, "with_defects": 12.0}}, "below_which_half_of_the_heat_is_carried_by_relaxation_times_at_300_K": {"frequency_THz": {"pure": 1.3}, "free_path_nm": {"pure": 400}}, "mean_scattering_rates_of_phonons_at_300_K_per_ns": {"0.5 THz": {"by_the_defects": 0.094, "by_their_mass_alone": 0.063, "by_their_bonds_alone": 0.029, "in_the_pure_crystal": 1.7}, "1 THz": {"by_the_defects": 2.1, "by_their_mass_alone": 1.0, "by_their_bonds_alone": 0.97, "in_the_pure_crystal": 3.1}, "1.5 THz": {"by_the_defects": 24, "by_their_mass_alone": 8.1, "by_their_bonds_alone": 17, "in_the_pure_crystal": 17}, "2 THz": {"by_the_defects": 100, "by_their_mass_alone": 32, "by_their_bonds_alone": 97, "in_the_pure_crystal": 35}, "3 THz": {"by_the_defects": 230, "by_their_mass_alone": 140, "by_their_bonds_alone": 130, "in_the_pure_crystal": 35}}}, "lowest_resonance": {"frequency_THz": 2.8}, "the_guest's_neighbours": [{"to": "4 Al", "distance_Å": 2.05, "stretching_constant_eV_per_Å2": 5.9}], "Sb's_neighbours_in_the_pure_crystal": [{"to": "4 Al", "distance_Å": 2.67, "stretching_constant_eV_per_Å2": 5.0}], "principal_stiffnesses_against_moving_that_atom_alone_eV_per_Å2": {"C": [12.8, 12.8, 12.8], "Sb in the pure crystal": [8.7, 8.7, 8.7]}}}, "structure": {"host": {"cell_in_Å": {"r²SCAN": {"a": 6.184}, "PBEsol": {"a": 6.169}}, "sites_in_r²SCAN": [["Al", "4a", 0.0, 0.0, 0.0], ["Sb", "4c", 0.25, 0.25, 0.25]], "starting_structure": "a measured one from the Crystallography Open Database"}, "the_guest's_place_in_r²SCAN_as_fractions_of_the_cell": [0.25, 0.25, 0.25], "nearby_atoms_in_r²SCAN_in_Å_from_the_guest_with_x_along_a_and_y_in_the_plane_of_a_and_b": [["C", 0.0, 0.0, 0.0], ["Al", -1.18, -1.18, -1.18], ["Al", 1.18, -1.18, 1.18], ["Al", -1.18, 1.18, 1.18], ["Al", 1.18, 1.18, -1.18], ["Sb", 2.97, 2.96, -0.02], ["Sb", -2.96, -2.96, -0.03], ["Sb", -2.96, -0.02, -2.97], ["Sb", 0.02, 2.97, -2.96], ["Sb", 2.97, -0.03, 2.96], ["Sb", 0.02, -2.96, 2.97], ["Sb", 2.96, -2.96, 0.03], ["Sb", 2.97, 0.02, -2.96], ["Sb", -2.96, 2.96, 0.02], ["Sb", -2.96, 0.03, 2.97], ["Sb", -0.02, 2.96, 2.97], ["Sb", -0.02, -2.96, -2.97]]}, "notes": {"on all the methods": ["These values are for this defect alone, spread at random, with no clusters or precipitates. The higher concentrations may be far more than the crystal can dissolve.", "A charged defect comes with free carriers or with other defects that balance its charge, and their own scattering is left out, as is any heat that carriers conduct. For a shallow dopant, the free carriers can scatter more than the dopant does.", "The charge's pull on the ions is included only within the supercell. In 16 tests in r²SCAN, carrying it on to 11 Å by Coulomb's law typically raised the added resistivity by about 10% (from −4 to +21%), so it's probably a little low here, unless other charges screen that pull. The rates at the lowest frequencies typically rose by half, and at most nearly threefold, while some others fell. In 56 more tests it moved the lowest resonance by over 10% in about a tenth, and at most by a factor of two.", "Spin–orbit coupling is left out.", "In r²SCAN, the added resistivity at 1e20 per cm³ changes by 0.94% without the finest mesh of wavevectors, by relaxation times.", "The pure crystal's own force constants and scattering rates were calculated once beforehand, in 218 core-hours, which the runs below leave out.", "VASP prints its BRMIX warning once in a charged cell's first, rough run, since that starts from neutral atoms' density. That one is harmless."], "on PBEsol": ["Left free, it lost some of the symmetry of r²SCAN's structure in the small supercell, but gained only 1 meV by that. The single k-point lacks that symmetry too and is the likely cause, so it was relaxed again with the symmetry held, and that is the structure used."]}, "run_times": ["r²SCAN relaxation in VASP, 5 runs (64 to 216 atoms): 574 to 1,756 s each on 32 vCPUs (AMD EPYC, Intel Xeon).", "r²SCAN relaxation in VASP (64 atoms): 65 s on 16 vCPUs (Intel Xeon).", "r²SCAN force constants in VASP (64 atoms): 967 s on 16 vCPUs (AMD EPYC).", "the change in the force constants, and the supercell's stability, 4 runs: 1 to 2 s each on 4 vCPUs (AMD EPYC, Intel Xeon).", "r²SCAN force constants in VASP, 3 runs (216 atoms): 2,054 to 3,374 s each on 32 vCPUs (AMD EPYC, Intel Xeon).", "the T-matrix, and the Boltzmann equation in phono3py, 3 runs: 391 to 648 s each on 16 vCPUs (AMD EPYC).", "the scattering's phase shifts, for any resonances, 3 runs: 76 to 81 s each on 16 vCPUs (AMD EPYC, Intel Xeon).", "HSE06 relaxation in VASP (64 atoms): 479 s on 16 vCPUs (AMD EPYC).", "HSE06 force constants in VASP (64 atoms): 2,103 s on 16 vCPUs (Intel Xeon).", "PBEsol relaxation in VASP, 2 runs (64 atoms): 73 to 201 s each on 16 vCPUs (AMD EPYC).", "PBEsol force constants in VASP (64 atoms): 267 s on 16 vCPUs (AMD EPYC)."]}